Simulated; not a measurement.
{"formula": "Y2VIr4Ge3", "space_group": "P-4m2", "property": "relaxed structure and formation energy", "method": {"name": "r²SCAN", "program": "our DFT code", "known_error": "On magnetic metals in our tests, it missed measured formation enthalpies by 0.08 eV per atom and volumes by 2% on average. Its competing phases and elements may have used any of our builds. Put on one zero, their energies agreed within 0.13 meV per atom in nine of ten, but about one magnetic run in fifty ended in another state."}, "notes": ["A learned potential took the relaxation's first steps, and DFT finished it. No distortion of lower symmetry was looked for, except any that an order of spins or orbitals brings, so the crystal may be unstable against one.", "The values with spin–orbit coupling rest on a further run, with no atom moved and the spins started along c. All the others leave it out. In our tests on six compounds, our DFT code and VASP differed by 0.01 eV per atom on average in the coupling's effect on the formation energy.", "The hull is built from a list of measured and predicted phases of these elements, in the same method. Most of those were relaxed by a learned potential and then loosely by DFT, which in a few left the potential's cell as it was.", "In our tests the cohesive energies of 22 transition metals missed by 0.4 eV per atom on average, and a compound carries its elements' errors in proportion.", "The states at the Fermi level are averaged over about 0.1 eV.", "A label such as Ir1 counts that element's sites, in the structure's order.", "Our list of phases has no other structure of this formula, so none was compared.", "r²SCAN can give a metal moments that are too large, or that the real one lacks, and can choose the wrong order."], "caution": "Some of these results are doubtful; see the notes after them.", "values": {"formation_energy_eV_per_atom": -0.832, "energy_above_hull_meV_per_atom": 56, "cohesive_energy_eV_per_atom": 6.14, "band_gap_eV": 0.0, "states_at_fermi_level_per_eV_per_atom": 0.54, "unenhanced_sommerfeld_coefficient_mJ_per_K2_per_mol_of_atoms": 1.27, "density_g_per_cm3": 11.45, "volume_Å3_per_atom": 17.63, "magnetic_order": "antiferromagnetic", "kind_of_order_is_decided_in_this_method": false, "net_moment_μB_per_formula_unit": 0.0, "formation_energy_with_spin_orbit_eV_per_atom": -0.821, "band_gap_with_spin_orbit_eV": 0.0, "states_at_fermi_level_with_spin_orbit_per_eV_per_atom": 0.57, "dimensions_of_bonding": 3, "is_polar": false, "nearest_neighbours_Å": {"Ir–Ge": 2.43, "V–Ir": 2.49, "Y–Ge": 3.13}, "neighbours": {"Y": "6 Ge (4 at 3.13 and 2 at 3.37 Å), 8 Ir (4 at 3.17 and 4 at 3.27 Å) and 2 V at 3.37 Å [1 more Ge at 3.93 Å]", "V": "4 Ir at 2.49 Å, 4 Ge at 2.90 Å and 4 Y at 3.37 Å [distorted cuboctahedron]", "Ir1 and Ir2": "4 Ge at 2.47 Å, 4 Ir at 2.90 Å and 4 Y at 3.27 Å", "Ir3": "3 Ge (1 at 2.43 and 2 at 2.49 Å), 2 V at 2.49 Å and 4 Y at 3.17 Å", "Ge1": "4 Ir at 2.49 Å, 4 V at 2.90 Å and 4 Y at 3.37 Å [distorted cuboctahedron]", "Ge2": "5 Ir (1 at 2.43 and 4 at 2.47 Å) and 4 Y at 3.13 Å"}, "lowest_mixture_of_other_formulas": [{"formula": "Y4Ir7Ge6", "space_group": "Im-3m", "share_of_atoms": 0.85, "formation_energy_eV_per_atom": -0.942, "structure_is_by_analogy": true}, {"formula": "V3Ir", "space_group": "Pm-3n", "share_of_atoms": 0.1, "formation_energy_eV_per_atom": -0.563, "structure_is_from": "the Materials Project"}, {"formula": "VIr", "space_group": "Cmmm", "share_of_atoms": 0.05, "formation_energy_eV_per_atom": -0.605, "structure_is_from": "the Materials Project"}], "energy_above_that_mixture_meV_per_atom": 56}, "structure": {"cell": {"a": 4.106, "c": 10.457}, "sites": [["Y", "2g", 0, 0.5, 0.2561], ["V", "1a", 0, 0, 0], ["Ir", "1c", 0.5, 0.5, 0.5], ["Ir", "1d", 0, 0, 0.5], ["Ir", "2g", 0, 0.5, 0.8645], ["Ge", "1b", 0.5, 0.5, 0], ["Ge", "2g", 0, 0.5, 0.6318]], "relaxed_in": "r²SCAN", "before_relaxation": {"source": "a calculated one from the Alexandria database", "space_group": "P-4m2", "cell": {"a": 4.133, "c": 10.517}, "sites": [["Y", "2g", 0, 0.5, 0.2538], ["V", "1a", 0, 0, 0], ["Ir", "1c", 0.5, 0.5, 0.5], ["Ir", "1d", 0, 0, 0.5], ["Ir", "2g", 0, 0.5, 0.8649], ["Ge", "1b", 0.5, 0.5, 0], ["Ge", "2g", 0, 0.5, 0.6322]]}}, "notes_on_the_results": {"notes": ["The formation energy is relative to hcp Y (ferromagnetic in r²SCAN, unlike the real metal; the moments lower that metal by about 40 meV per Y atom), bcc V, fcc Ir and diamond Ge.", "The magnetic order is undecided, since the lowest states are too close to rank with confidence."]}, "run_times": {"relaxation_and_ground_state": ["The learned potential PET-OMat, first guess at the structure, which DFT may not use (10 atoms): 10 s on 4 vCPUs (AMD EPYC).", "Our DFT code, r²SCAN single point, 4 runs (10 atoms): from 17 s (64 k-points, spin-polarised) to 54 s (486 k-points, spin-polarised) on 4 vCPUs, summing to 1.9 min.", "Our DFT code, r²SCAN single point, 8 runs (spin-polarised): from 19 s (10 atoms, 576 k-points) to 57 s (40 atoms, 64 k-points, light settings) on 16 vCPUs, summing to 4.0 min.", "Our DFT code, r²SCAN relaxation (10 atoms, 256 k-points, spin-polarised, 5 steps): 16 s on 16 vCPUs (AMD EPYC).", "Our DFT code, r²SCAN single point with band energies (20 atoms, 288 k-points, bands at 77 k-points, spin-polarised): 2.3 min on 16 vCPUs (Intel Xeon).", "Our DFT code, r²SCAN single point with density of states (20 atoms, 50 k-points, 400-point k-mesh for the density of states, spin-polarised): 42 s on 16 vCPUs (Intel Xeon).", "Our DFT code, r²SCAN+SOC single point with density of states (20 atoms, 50 k-points, 400-point k-mesh for the density of states): 1.8 min on 16 vCPUs (AMD EPYC).", "Together these used 2.5 vCPU-hours."]}}